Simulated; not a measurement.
{"formula": "Ca2YWO6", "space_group": "C2/m", "property": "refractive index and optical absorption", "method": {"name": "r²SCAN+U by independent particles, moved to HSE06's gap, without excitons, local fields, phonons or spin–orbit coupling", "program": "dft", "known_error": "We have no test on magnets, and in our tests on 54 other crystals with direct gaps over 1.2 eV, it missed the refractive index measured below the gap by 3% on average."}, "notes": ["In a magnet one shift for all transitions is crude, and those within an ion's own shell, which colour many such crystals, are missing. If p, d or f levels of W form a band edge, spin–orbit coupling mixes them, which can brighten a weak or forbidden transition, though not one that parity forbids, and can shrink the spread between polarisations.", "Spin–orbit coupling, which is left out, may change the gap and this spectrum.", "The onsets share the error of HSE06's gap. In our one test on a magnet of a 4d or 5d metal HSE06's gap was about 2 eV wider than the measured one, and in 44 magnetic insulators of 3d metals it missed by 0.7 eV on average.", "The remaining notes are on the crystal's structure and ground state.", "The gap in r²SCAN+U may be too narrow, but a U on Mo or W can also open a gap in a crystal that is really a metal.", "The magnetic orders were compared without spin–orbit coupling, which is strong on W, and can change which is lowest.", "r²SCAN+U can choose the wrong magnetic order, or give one to a crystal that really has none.", "A U can give moments to a compound with one d electron that really has none, as it does the metal SrVO₃, and VO₂, whose ions really pair."], "caution": "Some of these results are doubtful; see the notes after them.", "structure": {"cell": {"a": 9.744, "b": 5.799, "c": 5.704, "beta": 124.89}, "sites": [["Ca", "4i", 0.2479, 0, 0.7145], ["Y", "2a", 0, 0, 0], ["W", "2d", 0, 0.5, 0.5], ["O", "4i", 0.2755, 0, 0.1556], ["O", "8j", 0.0689, 0.2596, 0.3327]], "relaxed_in": "r²SCAN+U (U = 3 eV on W)", "starting_structure": "a calculated one from the Alexandria database"}, "values": {"refractive_index_at_long_wavelengths": 2.11, "electronic_permittivity": 4.45, "refractive_index_at_589_nm": 2.19, "refractive_index_at_589_nm_by_polarisation": {"at 16° from a": 2.16, "at 10° from b": 2.19, "at 48° from c": 2.22}, "birefringence_at_long_wavelengths": 0.048, "birefringence_at_589_nm": 0.06, "abbe_number": null, "onset_of_direct_absorption_at_1_per_μm_eV": 2.51, "onset_above_band_gap_eV": 1.06, "onset_of_direct_absorption_at_10_per_μm_eV": 2.94, "direct_absorption_at_589_nm_per_μm": 0.64, "efficiency_of_an_ideal_solar_cell_0.5_μm_thick_by_direct_absorption_percent": 8.9}, "ground_state": {"method": "r²SCAN+U", "program": "dft", "energy_above_hull_meV_per_atom": 83, "magnetic_order": "antiferromagnetic"}, "notes_on_the_results": {"notes": ["Every transition is moved down by 0.07 eV, which makes the least direct gap 1.56 eV, as in HSE06. The band gap in HSE06 is 1.45 eV, and without phonons nothing is absorbed between the two.", "The transition across r²SCAN+U's least direct gap is forbidden or nearly so: its Kane energy 2|p|²/m is under 0.01 eV. The first transition at that point whose mean Kane energy is 1 eV or more lies 2.56 eV higher.", "Direct absorption that is under 1 per μm, but can still matter in a thick piece, begins at the least direct gap of 1.56 eV.", "Some polarisation reaches 1 per μm at 1.94 eV, but from 3.10 to 3.80 eV none does, and only at 4.03 eV do they all. The first polarisation lies at 28° from a and the last at 44° from a, 69° apart. In between, the strongest absorption falls back to 0.00 per μm, at 3.26 eV.", "Up to 9 eV, the mean ε₂, smoothed by 0.1 eV, has peaks of 1.0 at 3.0 eV, 3.8 at 5.3 eV and 5.7 at 8.4 eV.", "Light of 589 nm lies above the direct gap, so the index there is the real part of a complex one, which we haven't tested and which can change fast with the wavelength. The mean index rises by 0.0676 from 656 to 486 nm, for an Abbe number of 17.6, which doesn't count, since the crystal absorbs at or near those wavelengths.", "Sunlight (AM1.5G) offers 30.7 mA/cm² above the band gap of 1.45 eV, of which a film 500 nm thick on a mirror, with no reflection at its front, absorbs 8.6 by direct transitions. With only the radiative loss of a perfect absorber with that gap, a film's efficiency would be 8.9%.", "A weaker band lies below the main absorption, and the onset at 1 per μm may be either's.", "HSE06 can hold up moments and open a false gap in a compound of a 4d or 5d metal that is really a metal, as many ruthenates and molybdates are.", "The remaining notes are on the crystal's structure and ground state.", "The lowest calculated mixture of competing phases rests on the fitted energy of W, with which that metal's compounds are usually off by 0.1 eV for each of its atoms, and seldom by over 0.3. Alloys and other metal-rich compounds of W are left out in r²SCAN+U, and one of them might lower the mixture."]}, "run_times": {"this_property": ["HSE06 single point with band energies, 2 runs (20 atoms, 32 k-points, bands at 5 k-points, spin-polarised): 59 to 90 s each on 16 vCPUs (AMD EPYC).", "PBEsol+U single point, 2 runs (20 atoms, 12 k-points, spin-polarised): 11 to 13 s each on 4 vCPUs (Intel Xeon).", "PBEsol+U search for the lowest filling of the orbitals (20 atoms, 12 k-points, spin-polarised, light settings): 50 s on 4 vCPUs (Intel Xeon).", "r²SCAN+U single point with independent-particle optics (20 atoms, 192 k-points, 179 bands, k·p interpolation between the k-points, spin-polarised): 1.9 min on 16 vCPUs (AMD EPYC).", "r²SCAN+U single point with independent-particle optics (20 atoms, 192 k-points, 1 k-point for the optics, 69 empty bands, spin-polarised): 97 s on 16 vCPUs (AMD EPYC).", "Together these used 1.7 vCPU-hours."]}}